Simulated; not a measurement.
{"formula": "Fe2Co", "space_group": "I4/mmm", "property": "plasma frequency and Fermi velocity", "method": {"name": "r²SCAN", "program": "The DFT code and BoltzTraP2 26.3.1", "known_error": "In our tests on 28 metals, its plasma frequencies missed the measured ones by 13% in the median and were mostly too high, most of all in the magnets Fe and FeSn, at 1.7 and 2.6 times the measured."}, "notes": ["BoltzTraP2 interpolated the bands from 525 irreducible k-points. The sums over the Fermi surface are at 300 K, without spin–orbit coupling. The plasma frequency is Drude's, unscreened. All electrons are taken to have one mean free path λ, which isn't calculated. Correlations that make electrons heavier are left out.", "These are the figures of the magnetic order that is given, and can change much with that order.", "The remaining notes are on the crystal's structure and ground state.", "r²SCAN can give a metal moments that are too large, or that the real one lacks, and can choose the wrong order."], "values": {"plasma_frequency_eV": 6.65, "rms_fermi_velocity_1e5_m_per_s": 8.15, "resistivity_times_mean_free_path_1e-16_ohm_m2": 10.4, "lowest_plasma_frequency_eV": 6.62, "highest_plasma_frequency_eV": 6.66, "resistivity_times_mean_free_path_along_best_axis_1e-16_ohm_m2": 9.9, "resistivity_times_mean_free_path_along_worst_axis_1e-16_ohm_m2": 11.4, "spin_polarisation_of_current_percent": 70}, "structure": {"cell": {"a": 2.833, "c": 8.612}, "sites": [["Fe", "4e", 0, 0, 0.3367], ["Co", "2a", 0, 0, 0]], "relaxed_in": "r²SCAN", "starting_structure": "a calculated one from the Alexandria database"}, "ground_state": {"method": "r²SCAN", "program": "dft", "energy_above_hull_meV_per_atom": 0, "magnetic_order": "ferromagnetic"}, "notes_on_the_results": {"notes": ["The plasma frequency is 6.66 eV in the ab plane and 6.62 along c, with a root mean square of 6.65.", "The resistivity times λ is 9.90 × 10⁻¹⁶ Ω m² in the ab plane and 11.4 along c, with a harmonic mean of 10.4.", "The mean plasma frequency is 6.13 eV for the majority spin and 2.58 eV for the minority spin, which add in squares. In these sums the two spins have 0.13 and 0.16 states per eV and atom, with root-mean-square velocities of 11.1 and 4.30 × 10⁵ m/s. With one relaxation time, the current's spin polarisation is 70%, in favour of the majority spin."]}, "run_times": {"this_property": ["r²SCAN single point with band energies, 2 runs (3 atoms, 6,561 k-points, spin-polarised): 18 s (bands at 187 k-points) and 38 s (bands at 320 k-points) on 4 vCPUs.", "r²SCAN single point with band energies (3 atoms, 6,561 k-points, bands at 525 k-points, spin-polarised): 7 s on 16 vCPUs (AMD EPYC).", "BoltzTraP2, band interpolation and Boltzmann transport, 2 runs (3 atoms, 7 bands): 13 s (187 irreducible k-points) and 15 s (525 irreducible k-points) on 4 vCPUs (Intel Xeon).", "Together these used 7.5 vCPU-minutes."]}}